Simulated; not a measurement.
{"formula": "Y2ON", "space_group": "C2/c", "property": "Bader charges", "method": {"name": "r²SCAN, with Bader's analysis of the density", "program": "our DFT code", "known_error": "In our tests on over 100 crystals, our DFT code's and VASP's mean charges of an element differed by 0.01 e in the median, and by about 0.3 e at most, in perchlorates, where our DFT code's match a calculation with all the electrons."}, "notes": ["A Bader charge is not an oxidation state: in a salt it's usually smaller, and in an alloy it also counts how the atoms share the space.", "Our own script averages the atoms' charges, and gives any maximum of the density on a bond between two like atoms of a non-metal or metalloid to those atoms.", "Electrons between the atoms, as in an electride, count as an atom's unless the density has a maximum there."], "values": {"mean_charges_e": {"Y": 1.82, "O": -1.57, "N": -2.07}, "mean_basin_volumes_Å3": {"Y": 13.6, "O": 13.9, "N": 15.7}}, "structure": {"cell": {"a": 6.845, "b": 13.691, "c": 5.931, "beta": 125.22}, "sites": [["Y", "8f", 0.2404, 0.0625, 0.2422], ["Y", "8f", 0.2458, 0.1875, 0.7417], ["O", "4e", 0, 0.4366, 0.25], ["O", "4e", 0, 0.6883, 0.25], ["N", "4e", 0, 0.1873, 0.25], ["N", "4e", 0, 0.9378, 0.25]], "relaxed_in": "r²SCAN", "starting_structure": "a calculated one from the Alexandria database"}, "ground_state": {"method": "r²SCAN", "program": "our DFT code", "energy_above_hull_meV_per_atom": 30, "magnetic_order": "none"}, "run_times": {"this_property": ["Our DFT code, r²SCAN single point with Bader charges (16 atoms, 384 k-points): 15 s on 16 vCPUs (AMD EPYC)."]}}